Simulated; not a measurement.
{"formula": "LiSmP4O12", "space_group": "C2/c", "property": "orbital make-up of the electronic states", "method": {"name": "r²SCAN, with Löwdin's projections of the states", "program": "our DFT code", "known_error": "In our tests on 61 crystals, our DFT code and VASP agreed within 0.05 eV on a centre and 1 point on a share nine times in ten, but another choice of orbitals often changes a share by 10 to 60% of itself, and typically moves a centre by 0.1 eV, or by 0.3 for an early metal's d and 0.7 for a metal's p."}, "notes": ["Our DFT code projects the states on free atoms' orbitals, made orthogonal by Löwdin's method, and our own script averages over energy, so counts and shares are approximate.", "A shell's centre is the mean energy of the middle 80% of its filled states, over all its element's atoms, and its marks are the means around their 10% and 90% points. Its count includes its share of the bonds, so a formally empty shell has one too.", "What a shell has below the lowest energy that is counted, as in the 2s bands of N, O and F, is left out, so its count can be short.", "Energies are from the valence-band top, and states are counted down to −12 eV. A shell may have gaps between its marks, so its centre is a mean and needn't be a level. Weight in a distant band can pull a mark far out, and the centre too.", "The shares of the highest filled and the lowest empty state are means over any states that are degenerate with them. Those within 0.3 eV can differ, since a flatter band nearby can outweigh that state.", "The d shell of Sm is wide enough to take in part of the neighbours' states, so its weight in the filled states can be too high.", "The remaining notes are on the crystal's structure and ground state.", "Sm is calculated as trivalent, with its 4f electrons held in the core, so their moment and levels are left out. Its PAW file is pslibrary's, regenerated with an added f projector that was set by agreement with VASP.", "Sm's empty 4f level may really lie below the conduction band, and narrow the gap.", "The gap in r²SCAN is usually too narrow, unless a real 4f level lies inside it."], "caution": "Some of these results are doubtful; see the notes after them.", "structure": {"cell": {"a": 16.391, "b": 7.043, "c": 9.709, "beta": 126.25}, "sites": [["Li", "4e", 0, 0.2042, 0.25], ["Sm", "4e", 0, 0.7017, 0.25], ["P", "8f", 0.1379, 0.0554, 0.1624], ["P", "8f", 0.1476, 0.3455, 0.5967], ["O", "8f", 0.065, 0.0047, 0.2022], ["O", "8f", 0.0724, 0.408, 0.4164], ["O", "8f", 0.1138, 0.2193, 0.0475], ["O", "8f", 0.1294, 0.3858, 0.7266], ["O", "8f", 0.1585, 0.1208, 0.5844], ["O", "8f", 0.2442, 0.083, 0.3443]], "relaxed_in": "r²SCAN", "starting_structure": "a measured one from the Crystallography Open Database"}, "values": {"filled_shells": {"Sm 5d": {"electrons_per_atom": 1.1, "centre_eV": -3.16, "lower_mark_eV": -5.5, "upper_mark_eV": -0.7}, "P 3p": {"electrons_per_atom": 1.1, "centre_eV": -5.36, "lower_mark_eV": -9.6, "upper_mark_eV": -1.7}, "O 2p": {"electrons_per_atom": 5.0, "centre_eV": -2.5, "lower_mark_eV": -6.6, "upper_mark_eV": -0.3}}, "shares_within_0.3_eV_of_the_valence_band_top_percent": {"O 2p": 97, "P 3p": 1, "the rest": 2}, "shares_within_0.3_eV_of_the_conduction_band_bottom_percent": {"Sm 5d": 31, "O 2p": 5, "P 3p": 3, "the rest": 61}, "shares_of_the_highest_filled_state_percent": {"O 2p": 97, "P 3p": 1, "the rest": 1}, "shares_of_the_lowest_empty_state_percent": {"O 2p": 3, "Sm 5d": 1, "the rest": 95}}, "ground_state": {"method": "r²SCAN", "program": "our DFT code", "energy_above_hull_meV_per_atom": 0, "magnetic_order_without_4f_moments": "none"}, "notes_on_the_results": {"notes": ["The rest of the states lies in shells that aren't named, such as most elements' outer s, or in no orbital, as between the atoms. At the conduction-band bottom it is so large that the named shells are a poor description. Most metals' empty p shells aren't projected on, so their neighbours' counts and shares take in part of that weight."]}, "run_times": {"this_property": ["Our DFT code, r²SCAN single point with density of states (36 atoms, 5×5×5 k-mesh, 10×10×10 k-mesh for the density of states): 2.0 min on 16 vCPUs (AMD EPYC)."]}}